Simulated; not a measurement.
{"formula": "TlCdSF", "space_group": "R-3m", "property": "band gap", "method": {"name": "HSE06, without phonons or spin–orbit coupling, but for the values that name the coupling", "program": "dft", "known_error": "In our tests on 150 semiconductors to which it gave 1 to 4 eV, HSE06 missed the measured gap by 0.3 eV on average, and was up to about 1 eV too narrow in ionic ones."}, "notes": ["The change that spin–orbit coupling makes to the gap is from HSE06 made self-consistent with it.", "In our tests on five halides of Tl or Pb, HSE06's gap with the coupling was 0.4 to 1.0 eV narrower than the measured one."], "structure": {"cell": {"a": 4.312, "c": 35.591}, "sites": [["Tl", "6c", 0, 0, 0.1226], ["Cd", "6c", 0, 0, 0.2988], ["S", "6c", 0, 0, 0.3768], ["F", "6c", 0, 0, 0.1911]], "relaxed_in": "r²SCAN+rVV10", "starting_structure": "a calculated one from the Open Quantum Materials Database"}, "values": {"band_gap_eV": 2.36, "gap_type": "direct", "valence_top_at": "Γ", "conduction_bottom_at": "Γ", "least_direct_gap_eV": 2.36, "band_gap_with_spin_orbit_eV": 2.36, "least_direct_gap_with_spin_orbit_eV": 2.36}, "ground_state": {"method": "r²SCAN+rVV10", "program": "dft", "energy_above_hull_meV_per_atom": 98, "band_gap_eV": 1.79, "band_gap_with_spin_orbit_eV": 1.79, "magnetic_order": "none"}, "run_times": {"this_property": ["HSE06 single point with band energies, 2 runs (8 atoms): 8 s (25 k-points, bands at 1 k-point) and 13 s (64 k-points, bands at 6 k-points) on 16 vCPUs.", "HSE06+SOC single point with band energies (8 atoms, 25 k-points, bands at 1 k-point): 46 s on 16 vCPUs (Intel Xeon).", "Together these used 18 vCPU-minutes."]}}